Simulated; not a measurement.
{"property": "XPS core-level shifts at a defect", "host": "bixbyite In₂O₃", "formula": "In2O3", "space_group": "Ia-3", "defect": "N on a site of O next to a vacancy of In", "symbol": "N_O–v_In(+2)", "charge": 2, "series": ["Core-level shifts of the host's atoms around a guest on a site of O next to a vacancy of In in bixbyite In₂O₃"], "method": "Every value is calculated by DFT, and not measured, in the plane-wave PAW program VASP 6.6.1. The cell has 160 sites, on a lattice from r²SCAN in our DFT code, with one mean-value k-point, a cutoff of 410 eV and the PAW files In_d, N and O. The start is the lowest state of this charge in an earlier search of many sites, shapes and spins, in r²SCAN and HSE06. Its relaxation is in the meta-GGA r²SCAN, as a closed shell. That state's bonds, charges and core levels are used to choose at most three atoms, within 5.5 Å of the defect. On that structure, r²SCAN, the screened hybrid HSE06 and the GGA PBEsol give each one's binding energy as the difference of two total energies (ΔSCF), without and with a whole core hole. Its electron leaves the cell, the valence electrons relax, and the atoms and the other core electrons are held. The hole has no spin, and there is no spin–orbit coupling. Such an energy holds a constant of the PAW file, so only its shift is given, from a reference in the same supercell. Our own code aligns each cell with the perfect one by its far atoms' core levels, and takes out the potential of a charged defect's images, as Kumagai and Oba's point charges (Phys. Rev. B 89, 195205) in the crystal's calculated static permittivity. Bader charges are from critic2, with the smooth valence density summed in the whole density's basins, so they can differ from all-electron ones. The warm-ups start from neutral atoms' density, which in a charged cell draws a harmless warning from VASP's mixer (BRMIX).", "definitions": "A positive shift is to a higher binding energy. It's that between two peaks of one sample, with one Fermi level, in the limit of few defects. A defect that moves the Fermi level also moves all the peaks together, which isn't counted. A charged defect's own potential is counted, with no screening by free carriers or by a nearby defect of the other sign. The initial-state part is from the Kohn–Sham core level in the ground state, and the screening part is the rest, which is negative where the electrons screen the hole better than at the reference. The final state is the one that an SCF with a closed shell reached, and there are no satellites, widths or intensities. Few atoms lie beside a dilute defect, so a shift doesn't show that its peak could be seen. A small v is a vacancy.", "lab_check": "This method missed its lab check, whose mark was a mean miss of 25%. On 36 shifts of a host's atom with one or two known bonds changed, r²SCAN's mean miss was 0.63 eV, or 56% of the measured shifts' mean size (59% in HSE06 and 52% in PBEsol). Of the 34 that were measured at 0.3 eV or more, it gave 33 the right sign and 1 almost no shift, but it gave the smaller shift of Si–H in silicon the wrong sign. All are lines of O, C, Si, Ge or As, so no metal's line was checked, and none was measured at a lone defect in a bulk crystal. They are of the same bond at a surface, at an interface or in a film, where its strain, screening and charge differ. Our shift was too large in 13 of the 14 where our defect was charged (mostly O–H), and too small in 15 of the 22 where it was neutral. On 6 shifts between two forms of a guest, mostly in heavily doped or implanted samples, r²SCAN's mean miss was 2.55 eV (89%), with every sign right. Most of that miss is from two shifts in SiO₂ between forms of opposite charge, which it made about 2.5 times too large.", "known_error": "In our tests in r²SCAN, a cell about twice as large moved 35 shifts at 16 charged defects by a mean 0.02 eV (1.5% of their mean size) and at most 0.08, and 12 shifts at 6 neutral ones by a mean 0.04 eV (6%) and at most 0.15, at a deep defect in silicon. A cutoff of 600 eV with harder PAW files for the light elements moved 20 shifts by a mean 0.01 eV (0.7%). Like atoms' core levels in the perfect cells differ by up to 0.04 eV, and mostly by under 0.01, so a shift of under 0.1 eV means little. Searching 61 defects again, with three times the random moves, found a lower state at 7 of their 183 stable charges (4%).", "lines": [{"line": "N 1s", "atom": "N1", "which": "the defect's own N", "neighbours_in_r²SCAN": "2 O at 1.26 to 1.27 Å", "Bader_charge_in_r²SCAN_e": 0.63, "against": "the line of N_O(-1) in the same crystal", "no_value": {"r²SCAN": "With the core hole, the electrons didn't pass our tests of convergence."}}, {"line": "O 1s", "atom": "O2", "which": "the O whose bonds the defect changes most, or one of several such, which is on or near a site of its own, 1.3 Å from the nearest part of the defect", "neighbours_in_r²SCAN": "1 N at 1.26 Å and 1 In at 2.39 Å", "Bader_charge_in_r²SCAN_e": -0.71, "against": "the line of O in the perfect crystal", "note": "With the hole the lowest empty level lies only 0.03 eV in r²SCAN and 0.03 eV in PBEsol above the highest filled one, at this k-point, and the far atoms feel only part of the charge that they do of a hole in the perfect crystal (75% in PBEsol). So some charge may have fallen towards that hole, or another final state may lie close by, and this shift is less sure.", "shift_eV": {"r²SCAN": 3.88, "HSE06": 4.15, "PBEsol": 3.61}, "agreement_between_methods": "The three methods agree on the sign. They span 0.54 eV, or 14% of their mean size.", "parts_in_r²SCAN_eV": {"initial_state": 3.57, "screening": 0.31}, "alignment_and_images_included_in_r²SCAN_eV": 0.42, "reference_sites_in_r²SCAN": [{"neighbours": "4 In at 2.13 to 2.23 Å", "Bader_charge_e": -1.29}]}, {"line": "In 3d", "atom": "In4", "which": "the In whose bonds the defect changes most, or one of several such, which is on or near a site of its own, 2.3 Å from the nearest part of the defect", "neighbours_in_r²SCAN": "5 O at 2.07 to 2.17 Å", "Bader_charge_in_r²SCAN_e": 1.86, "against": "the line of In on the same kind of site in the perfect crystal", "shift_eV": {"r²SCAN": 1.1, "HSE06": 1.16, "PBEsol": 1.06}, "shift_from_the_mean_line_of_all_its_sites_eV": {"r²SCAN": 1.12, "HSE06": 1.18, "PBEsol": 1.07}, "agreement_between_methods": "The three methods agree on the sign. They span 0.10 eV, or 9% of their mean size.", "parts_in_r²SCAN_eV": {"initial_state": 1.16, "screening": -0.06}, "alignment_and_images_included_in_r²SCAN_eV": 0.4, "reference_sites_in_r²SCAN": [{"share": 0.25, "neighbours": "6 O at 2.18 Å", "Bader_charge_e": 1.94, "shift_from_the_mean_eV": -0.04}, {"is_this_atom's": true, "share": 0.75, "neighbours": "6 O at 2.13 to 2.23 Å", "Bader_charge_e": 1.93, "shift_from_the_mean_eV": 0.01}]}], "structure_in_r²SCAN": {"shape": "One N lies between the sites, with 2 O at 1.26 to 1.27 Å. A 6-fold site of In is empty, 1.11 Å from the N. A 4-fold site of O is empty, 2.42 Å from the N. The two empty sites are 2.21 Å apart. The empty site of In is of kind 2 of 2, which has 6 O at 2.13 to 2.23 Å in the perfect crystal.", "largest_force_eV_per_Å": 0.04, "nearest_and_most_shifted_atoms": {"columns": "atom, x, y and z (Å from the defect's middle), Bader charge (e), and initial-state shift (eV; In 3d, N 1s and O 1s) from its own site in the perfect crystal, or for one of the defect's own atoms from its reference", "rows": ["N1 0.210 -0.339 0.933 +0.63 +8.07", "O2 -0.070 -1.490 1.377 -0.71 +3.57", "O3 1.278 0.158 1.416 -0.73 +3.54", "In4 -2.413 1.984 0.355 +1.86 +1.16", "O5 1.989 0.683 -1.306 -1.23 +0.21", "O6 -0.973 -1.872 -1.314 -1.24 +0.06", "In7 -1.969 -0.421 -2.353 +1.88 +0.74", "In8 0.734 1.925 -2.400 +1.86 +0.92", "O9 1.995 -2.324 -0.950 -1.24 -0.50", "O10 -3.273 0.493 -0.893 -1.26 +1.20", "O11 -0.410 0.505 -3.503 -1.26 +0.95", "O12 -0.742 2.785 1.277 -1.27 +1.06", "In13 0.547 2.032 2.883 +1.92 +1.08", "In14 -2.123 -0.884 2.962 +1.91 +0.99", "O15 -0.847 0.611 3.752 -1.28 +0.84", "O16 -3.045 3.242 -1.288 -1.27 +0.69"]}, "references": {"N_O(-1)": "One N lies on a 4-fold site of O, with 4 In at 2.09 to 2.16 Å."}, "primitive_cell_Å": ["5.0785 5.0785 5.0785", "5.0785 -5.0785 -5.0785", "-5.0785 5.0785 -5.0785"], "supercell_matrix": [[-1, 1, 0], [-1, -1, -2], [-1, -2, -1]], "nearest_image_Å": 14.4}, "run_times": ["r²SCAN relaxation in VASP, with core levels and a triplet's single point, 2 runs (159 to 160 atoms): 1,202 to 2,874 s each on 16 vCPUs (AMD EPYC).", "r²SCAN relaxation of the perfect cell in VASP, with core levels and Bader charges (160 atoms): 545 s on 16 vCPUs (AMD EPYC).", "r²SCAN single point in VASP, and its Bader charges in critic2, 3 runs (159 to 160 atoms): 437 to 965 s each on 16 vCPUs (AMD EPYC).", "r²SCAN single points without a core hole and with each, in VASP, from a semilocal warm-up, 4 runs (159 to 160 atoms): 1,473 to 5,080 s each on 16 vCPUs (AMD EPYC, Intel Xeon).", "HSE06 single point without a core hole, in VASP, from a semilocal warm-up, 2 runs (159 to 160 atoms): 1,614 to 1,685 s each on 16 vCPUs (AMD EPYC, Intel Xeon).", "HSE06 single point with a core hole, in VASP, from a semilocal warm-up, 5 runs (159 to 160 atoms): 1,408 to 2,764 s each on 16 vCPUs (AMD EPYC, Intel Xeon).", "PBEsol single points without a core hole and with each, in VASP, from a semilocal warm-up, 3 runs (159 to 160 atoms): 446 to 2,674 s each on 16 vCPUs (AMD EPYC, Intel Xeon).", "PBEsol single point without a core hole, in VASP, from a semilocal warm-up (160 atoms): 215 s on 16 vCPUs (AMD EPYC)."]}